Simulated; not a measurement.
{"formula": "TiCoRuZn", "space_group": "P4mm", "property": "relaxed structure and formation energy", "method": {"name": "r²SCAN", "program": "dft", "known_error": "On magnetic metals in our tests, it missed measured formation enthalpies by 0.08 eV per atom and volumes by 2% on average. Its competing phases and elements may have used any of our builds. Put on one zero, their energies agreed within 0.13 meV per atom in nine of ten, but about one magnetic run in fifty ended in another state."}, "notes": ["A learned potential took the relaxation's first steps, and DFT finished it. No distortion of lower symmetry was looked for, except any that an order of spins or orbitals brings, so the crystal may be unstable against one.", "The hull is built from a list of measured and predicted phases of these elements, in the same method. Most of those were relaxed by a learned potential and then loosely by DFT, which in a few left the potential's cell as it was.", "In our tests the cohesive energies of 22 transition metals missed by 0.4 eV per atom on average, and a compound carries its elements' errors in proportion.", "The states at the Fermi level are averaged over about 0.1 eV.", "Our list of phases has no other structure of this formula, so none was compared.", "r²SCAN puts the magnetic metals Cr, Fe and Co too low in energy beside many of their compounds, so one that has been made can seem unstable, most of all where that element is among its competing phases. In our tests, the formation energies of CoSb, Co₂P, Zr₂Co, HfCo₂, FeGe, FeSi and Cr₃Si lay about 0.1 to 0.2 eV per atom above measured ones, but those of Pt's alloys with Cr or Fe (CrPt₃, FePt, FePt₃ and Fe₃Pt) lay about as far below.", "r²SCAN can give a metal moments that are too large, or that the real one lacks, and can choose the wrong order."], "values": {"formation_energy_eV_per_atom": -0.337, "energy_above_hull_meV_per_atom": 111, "cohesive_energy_eV_per_atom": 4.63, "band_gap_eV": 0.0, "states_at_fermi_level_per_eV_per_atom": 0.53, "unenhanced_sommerfeld_coefficient_mJ_per_K2_per_mol_of_atoms": 1.24, "density_g_per_cm3": 8.58, "volume_Å3_per_atom": 13.22, "magnetic_order": "antiferromagnetic", "kind_of_order_is_decided_in_this_method": true, "net_moment_μB_per_formula_unit": 0.0, "dimensions_of_bonding": 3, "is_polar": true, "nearest_neighbours_Å": {"Co–Zn": 2.52, "Ti–Ru": 2.58}, "neighbours": {"Ti": "4 Ru at 2.58 Å, 4 Co at 2.60 Å, 2 Zn at 2.79 and 2.95 Å and 4 Ti at 3.04 Å", "Co": "4 Zn at 2.52 Å, 4 Ti at 2.60 Å and 2 Ru at 2.84 and 2.89 Å", "Ru": "4 Ti at 2.58 Å, 4 Zn at 2.63 Å, 2 Co at 2.84 and 2.89 Å and 4 Ru at 3.04 Å", "Zn": "4 Co at 2.52 Å, 4 Ru at 2.63 Å and 2 Ti at 2.79 and 2.95 Å"}, "shortest_distances_of_other_pairs_Å": {"Co–Co": 3.04, "Zn–Zn": 3.04}, "lowest_mixture_of_other_formulas": [{"formula": "TiRu", "space_group": "Pm-3m", "share_of_atoms": 0.5, "formation_energy_eV_per_atom": -0.839, "structure_is_from": "the Materials Project"}, {"formula": "Co2Zn3", "space_group": "P4_132", "share_of_atoms": 0.417, "formation_energy_eV_per_atom": -0.069, "structure_is_from": "our own calculations"}, {"formula": "Co", "share_of_atoms": 0.083}], "energy_above_that_mixture_meV_per_atom": 111}, "structure": {"cell": {"a": 3.037, "c": 5.734}, "sites": [["Ti", "1a", 0, 0, 0], ["Co", "1b", 0.5, 0.5, 0.256], ["Ru", "1b", 0.5, 0.5, 0.7511], ["Zn", "1a", 0, 0, 0.486]], "relaxed_in": "r²SCAN", "before_relaxation": {"source": "a calculated one from the Alexandria database", "space_group": "P4mm", "cell": {"a": 3.032, "c": 5.816}, "sites": [["Ti", "1a", 0, 0, 0], ["Co", "1b", 0.5, 0.5, 0.2483], ["Ru", "1b", 0.5, 0.5, 0.7475], ["Zn", "1a", 0, 0, 0.4823]]}}, "notes_on_the_results": {"notes": ["The formation energy is relative to ω-Ti (lower in r²SCAN than its usual form), ferromagnetic fcc Co (lower in r²SCAN than its usual form), hcp Ru and hcp Zn."]}, "run_times": {"relaxation_and_ground_state": ["The learned potential PET-OMat, first guess at the structure, which DFT may not use (4 atoms): 11 s on 4 vCPUs (AMD EPYC).", "r²SCAN single point, 11 runs: from 8 s (4 atoms, 192 k-points, spin-polarised) to 62 s (16 atoms, 200 k-points, spin-polarised, light settings) on 4 vCPUs (Intel Xeon), summing to 4.9 min.", "r²SCAN single point, 2 runs (spin-polarised): 9 s (8 atoms, 1,936 k-points) and 15 s (16 atoms, 250 k-points, light settings) on 16 vCPUs (AMD EPYC).", "r²SCAN relaxation (4 atoms, 720 k-points, spin-polarised, 7 steps): 31 s on 4 vCPUs (Intel Xeon).", "r²SCAN relaxation, 3 runs (spin-polarised): from 18 s (8 atoms, 392 k-points, 5 steps) to 21 s (4 atoms, 3,872 k-points, 5 steps) on 16 vCPUs, summing to 57 s.", "r²SCAN single point with band energies (8 atoms, 1,936 k-points, bands at 196 k-points, spin-polarised): 56 s on 16 vCPUs (Intel Xeon).", "Together these used 59 vCPU-minutes."]}}